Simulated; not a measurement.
{"formula": "V11Fe", "space_group": "Immm", "property": "relaxed structure and formation energy", "method": {"name": "r²SCAN", "program": "dft", "known_error": "On magnetic metals in our tests, it missed measured formation enthalpies by 0.08 eV per atom and volumes by 2% on average. Its competing phases and elements may have used any of our builds. Put on one zero, their energies agreed within 0.13 meV per atom in nine of ten, but about one magnetic run in fifty ended in another state."}, "notes": ["A learned potential took the relaxation's first steps, and DFT finished it. No distortion of lower symmetry was looked for, except any that an order of spins or orbitals brings, so the crystal may be unstable against one.", "The hull is built from a list of measured and predicted phases of these elements, in the same method. Most of those were relaxed by a learned potential and then loosely by DFT, which in a few left the potential's cell as it was.", "In our tests the cohesive energies of 22 transition metals missed by 0.4 eV per atom on average, and a compound carries its elements' errors in proportion.", "The states at the Fermi level are averaged over about 0.1 eV.", "A label such as V1 counts that element's sites, in the structure's order.", "The formation energy is relative to bcc V and ferromagnetic bcc Fe.", "Our list of phases has no other structure of this formula, so none was compared.", "r²SCAN puts the magnetic metals Cr, Fe and Co too low in energy beside many of their compounds, so one that has been made can seem unstable, most of all where that element is among its competing phases. In our tests, the formation energies of CoSb, Co₂P, Zr₂Co, HfCo₂, FeGe, FeSi and Cr₃Si lay about 0.1 to 0.2 eV per atom above measured ones, but those of Pt's alloys with Cr or Fe (CrPt₃, FePt, FePt₃ and Fe₃Pt) lay about as far below.", "r²SCAN can give a metal moments that are too large, or that the real one lacks, and can choose the wrong order."], "structure": {"cell": {"a": 4.189, "b": 5.949, "c": 12.594}, "sites": [["V", "2a", 0, 0, 0], ["V", "4h", 0, 0.2441, 0.5], ["V", "4i", 0, 0, 0.3306], ["V", "4j", 0.5, 0, 0.1657], ["V", "8l", 0, 0.253, 0.164], ["Fe", "2d", 0.5, 0, 0.5]], "relaxed_in": "r²SCAN", "before_relaxation": {"source": "a guess, made by putting other elements into another crystal's structure, and relaxing or resizing it with learned potentials", "space_group": "Immm", "cell": {"a": 4.166, "b": 5.919, "c": 12.585}, "sites": [["V", "2a", 0, 0, 0], ["V", "4h", 0, 0.2441, 0.5], ["V", "4i", 0, 0, 0.3316], ["V", "4j", 0.5, 0, 0.1657], ["V", "8l", 0, 0.2532, 0.1632], ["Fe", "2d", 0.5, 0, 0.5]]}}, "values": {"formation_energy_eV_per_atom": -0.027, "energy_above_hull_meV_per_atom": 8, "cohesive_energy_eV_per_atom": 4.7, "band_gap_eV": 0.0, "states_at_fermi_level_per_eV_per_atom": 1.2, "unenhanced_sommerfeld_coefficient_mJ_per_K2_per_mol_of_atoms": 2.84, "density_g_per_cm3": 6.52, "volume_Å3_per_atom": 13.08, "magnetic_order": "ferrimagnetic", "kind_of_order_is_decided_in_this_method": true, "net_moment_μB_per_formula_unit": 2.28, "dimensions_of_bonding": 3, "is_polar": false, "nearest_neighbours_Å": {"V–Fe": 2.53, "V–V": 2.56}, "neighbours": {"V1": "12 V (4 at 2.56, 4 at 2.59 and 4 at 2.96 Å) and 2 Fe at 2.97 Å", "V2": "2 Fe at 2.55 Å and 12 V (6 at 2.58 to 2.59 and 6 at 2.90 to 3.05 Å)", "V3": "12 V (8 at 2.56 to 2.58 and 4 at 2.95 to 2.97 Å) and 2 Fe at 2.99 Å", "V4": "14 V (8 at 2.58 to 2.60 and 6 at 2.95 to 2.97 Å)", "V5": "1 Fe at 2.53 Å and 13 V (7 at 2.56 to 2.60 and 6 at 2.94 to 3.01 Å)", "Fe": "14 V (8 at 2.53 to 2.55 and 6 at 2.97 to 2.99 Å)"}, "lowest_mixture_of_other_formulas": [{"formula": "V17Fe", "space_group": "Cmmm", "share_of_atoms": 0.857, "formation_energy_eV_per_atom": -0.027, "structure_is_from": "our own calculations"}, {"formula": "V3Fe", "space_group": "P4/mmm", "share_of_atoms": 0.143, "formation_energy_eV_per_atom": -0.085, "structure_is_by_analogy": true}], "energy_above_that_mixture_meV_per_atom": 8}, "notes_on_the_results": {"notes": ["The relaxed crystal is itself among the listed phases, one built by analogy with a form of V₆Cr₅Fe."]}, "run_times": {"relaxation_and_ground_state": ["The learned potential PET-OMat, first guess at the structure, which DFT may not use (12 atoms): 11 s on 4 vCPUs (AMD EPYC).", "r²SCAN single point (12 atoms, 64 k-points, spin-polarised): 90 s on 4 vCPUs (AMD EPYC).", "r²SCAN single point (12 atoms, 243 k-points, spin-polarised, light settings): 2.5 min on 16 vCPUs (AMD EPYC).", "r²SCAN relaxation, 5 runs (spin-polarised): from 31 s (12 atoms, 243 k-points, 8 steps) to 2.2 min (24 atoms, 270 k-points, 6 steps) on 16 vCPUs, summing to 4.8 min.", "r²SCAN single point (12 atoms, 320 k-points, light settings): 18 s on 4 vCPUs (AMD EPYC).", "r²SCAN single point, 78 runs (spin-polarised): from 8 s (12 atoms, 320 k-points, light settings) to 36 s (24 atoms, 270 k-points) on 16 vCPUs, summing to 24 min.", "r²SCAN single point with band energies (12 atoms, 540 k-points, bands at 233 k-points, spin-polarised): 38 s on 16 vCPUs (AMD EPYC).", "Together these used 8.6 vCPU-hours."]}}